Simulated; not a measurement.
{"film": "amorphous AlN", "guest": "Ti", "method": "Plane-wave PAW DFT in our DFT code, at Γ, in fixed periodic cells with one added atom of the guest. Many starts were proposed by a learned potential, and r²SCAN found every structure here, with a cutoff of 330 eV, coarse grids and a held total spin. Energies are single points at those structures, with a free spin and the program's search for lower electronic states, in r²SCAN, r²SCAN+rVV10 and PBEsol at 570 eV, and in HSE06 and DD-PBE0 at 510 eV. (The cutoffs are smooth, and the program's warnings quote their upper ends, 10% higher.) Another method may prefer another site, spin or path than r²SCAN's. DD-PBE0 is PBE0 with 1/ε∞ of exact exchange, here 0.23. A full shell with a wide gap was tested for a magnetic state only in r²SCAN. There is no spin–orbit coupling, and no thermal or zero-point term. A cell's highest filled and lowest empty Kohn–Sham levels are given where they lie at the guest, shifted for its images, which can put them outside the gap.", "cells": "The film is modelled by 6 periodic cells, with no surface, which were chosen from 12 for a low energy and a wide gap. First the learned potential PET-MAD-S 1.6 quenched them from the melt at a median rate of about 100 K/ps, with springs to keep hot anions from pairing. r²SCAN, in an earlier build of our DFT code, then aged each by keeping whichever of over 100 local disturbances lowered it, and r²SCAN+rVV10 relaxed it to zero stress. This record uses 3 of them.", "check_against_measurements": "We found no measured energy of solution or charge level to check these against. Ten ions' bonds in silica, two silicate glasses and As₂Se₃ were a mean of 3.7% from those in X-ray absorption, and mostly too long, which missed our mark of 3%. The measured ions have compensating charges nearby, which these lack, and six are in a glass of another composition.", "known_errors": "Cells scatter by a median 0.14 eV, and in 10 trials another seed's first search moved the stablest energy by a mean of 0.15 eV (each about 6% of a typical one), and at worst by 0.65 eV. In cells four times as large, 9 energies at charge +1 moved by a mean of 0.02 eV (about 1%), 16 at +2 by 0.10 eV (2%), and 10 at higher charges by 0.25 eV (5%), and at worst by 0.53 eV. About a tenth of charged sites have a potential that is centred away from the guest, and can be further off. VASP's r²SCAN, at the same structures, differed from 21 energies of solution by a mean of 0.04 eV (1.5%). A search twice as hard found a site over 0.1 eV lower for 16 of 81 charges, and ended that much higher for 3. Real films have rarer and deeper sites, and other defects, than a few small cells do, and their density may differ.", "film_alone": {"atoms_in_a_cell": {"Al": 54, "N": 54}, "density_g_per_cm3": 3.11, "r²SCAN_permittivity_at_Γ_as_a_median_of_three_cells": {"static": 9.71, "optical": 4.26}, "gap_at_Γ_eV": {"r²SCAN": 2.81, "r²SCAN+rVV10": 2.77, "PBEsol": 2.27, "HSE06": 3.54, "DD-PBE0": 4.12}}, "definitions": "An energy of solution is that of moving one atom from its own crystal (hcp Ti, relaxed in each semilocal method on a dense mesh), or from the vacuum, to the lowest site found in a cell. Any electrons go to or from the middle of that method's gap. A real contact sets another Fermi level, and each eV higher adds the charge × 1 eV, so a negative energy needn't mean that the metal dissolves. A charge is the whole cell's, and needn't be the guest's oxidation state. Its images are corrected by Kumagai and Oba's scheme. Charges from 0 to +4 were tried. A learned potential relaxed over 100 starts in a cell, in its voids and its bonds, and at each charge r²SCAN relaxed the lowest few and some others. The guest replaces no atom, so a slow reaction with the film could end lower. A charge has values only if r²SCAN leaves no loose electron, hole or spin in the film in at least half of the cells, though the film's own bonds may take up or give a pair of electrons. A level under 0 or over the gap lies in a band. Two of the film's atoms count as bonded up to 0.33 Å over their covalent radii's sum, unless both are Si, Ge, B or P and they share two or more N, O or C neighbours. A bond is listed as broken or made only if their distance also changes by over 0.5 Å, and a metal's contacts with metals, Si or Ge aren't listed.", "stablest_charge_at_mid-gap": {"r²SCAN": "+1", "r²SCAN+rVV10": "+1", "PBEsol": "+2", "HSE06": "+1", "DD-PBE0": "+1"}, "its_mean_energy_of_solution_eV": {"from_its_crystal": {"r²SCAN": 0.26, "r²SCAN+rVV10": 0.12, "PBEsol": 0.06}, "from_the_free_atom": {"r²SCAN": -4.38, "r²SCAN+rVV10": -4.76, "PBEsol": -5.77, "HSE06": -4.43, "DD-PBE0": -4.48}}, "references'_moments_μB": {"the_free_atom": {"r²SCAN": 4.0, "r²SCAN+rVV10": 4.0, "PBEsol": 4.0, "HSE06": 2.0, "DD-PBE0": 2.0}}, "mean_charge_levels_over_the_valence_edge_eV": {"r²SCAN": {"+4/+2": 0.74, "+2/+1": 1.26, "+1/0": 2.08}, "r²SCAN+rVV10": {"+4/+2": 0.73, "+2/+1": 1.25, "+1/0": 2.07}, "PBEsol": {"+4/+2": 0.6, "+2/+1": 1.18, "+1/0": 1.84}, "HSE06": {"+4/+3": 1.32, "+3/+2": 1.35, "+2/+1": 1.68, "+1/0": 2.74}, "DD-PBE0": {"+4/+3": 1.62, "+3/+2": 1.63, "+2/+1": 1.98, "+1/0": 3.02}}, "methods_agree_on": {"the_stablest_charge": false, "the_sign_from_its_crystal": true, "the_sign_from_the_free_atom": true}, "by_charge": {"0": {"mean_from_its_crystal_eV": {"r²SCAN": 0.93, "r²SCAN+rVV10": 0.8, "PBEsol": 0.81}, "mean_from_the_free_atom_eV": {"r²SCAN": -3.72, "r²SCAN+rVV10": -4.08, "PBEsol": -5.01, "HSE06": -3.47, "DD-PBE0": -3.52}, "r²SCAN_lowest_sites": {"cell 1": {"from_its_crystal_eV": 0.82, "film's_bonds_changed": {"broken": {"Al–N": 5}, "made": {"Al–N": 5}}, "neighbours_Å": "N 1.89, N 2.05, N 2.27, Al 2.48, N 2.61", "guest's_Bader_charge_e": 1.26, "cell's_moment_μB": 2.0, "guest's_Hirshfeld_moment_μB": 1.23, "highest_filled_level": {"over_the_film's_valence_edge_eV": 1.92, "share_on_the_guest": 0.64}, "atoms_within_3.6_Å_of_the_guest_xyz": "N 0.15 1.02 -1.59; N -1.83 0.31 0.88; N 0.37 -1.10 1.94; Al 1.74 0.37 1.72; N -1.32 -2.20 -0.50; Al 0.13 -2.61 0.77; Al -2.61 -0.82 -0.35; Al -1.26 -0.35 2.54; Al 0.69 -0.04 -3.05; Al -1.59 1.26 -2.41; Al 0.10 2.90 -1.47; Al 3.31 0.37 -0.33; N 1.09 -1.87 -2.72; N -2.83 0.01 -2.02; Al -2.45 1.78 1.80; Al -0.55 -2.70 -2.25; N 1.72 -3.16 0.09"}, "cell 2": {"from_its_crystal_eV": 0.71, "film's_bonds_changed": {"broken": {"Al–N": 8}, "made": {"Al–N": 5}}, "neighbours_Å": "N 1.87, N 2.12, N 2.12, N 2.17, N 2.34, Al 2.61", "guest's_Bader_charge_e": 1.6, "cell's_moment_μB": 0, "highest_filled_level": {"over_the_film's_valence_edge_eV": 1.26, "share_on_the_guest": 0.26}, "lowest_empty_level": {"over_the_film's_valence_edge_eV": 2.53, "share_on_the_guest": 0.68}, "atoms_within_3.6_Å_of_the_guest_xyz": "N 1.10 -0.35 1.47; N -0.31 1.70 -1.23; N -1.94 0.17 0.85; N -0.79 -1.24 -1.60; N 1.90 -0.20 -1.34; Al -0.59 -0.83 2.40; Al -0.62 -2.53 -0.13; Al -2.44 -0.41 -1.08; Al 1.62 1.50 1.59; Al 0.85 0.92 -2.42; Al 1.03 -1.71 -1.92; N -0.10 2.34 1.79; Al 1.97 -1.98 1.05; Al -1.93 2.02 1.45; N 1.16 -2.90 -0.46; Al 1.08 2.95 -0.96; N 2.48 2.41 0.26; Al -2.01 2.53 -1.43"}, "cell 3": {"from_its_crystal_eV": 1.26, "film's_bonds_changed": {"broken": {"Al–N": 4}, "made": {"Al–N": 2}}, "neighbours_Å": "N 2.00, N 2.04, N 2.09, Al 2.42, N 2.48", "cell's_moment_μB": 2.0, "guest's_Hirshfeld_moment_μB": 1.1, "highest_filled_level": {"over_the_film's_valence_edge_eV": 1.95, "share_on_the_guest": 0.55}, "atoms_within_3.6_Å_of_the_guest_xyz": "N -0.75 -0.07 1.85; N 1.15 1.64 -0.39; N 0.94 -1.81 -0.46; Al -1.89 0.92 -1.21; N -1.71 -0.93 -1.53; Al -0.40 2.67 -0.19; Al -0.35 -2.25 -1.74; Al -2.29 1.05 1.56; Al 2.60 -1.24 -0.99; Al 2.68 1.39 0.63; Al 0.54 0.48 3.06; Al 1.00 2.23 -2.19; Al -1.88 -1.41 2.50; N -3.37 0.78 0.04; Al -3.29 -1.00 -0.40; Al 1.34 -3.17 0.77; N -2.69 -2.11 0.94; N 2.23 1.36 2.47"}}}, "+1": {"mean_from_its_crystal_eV": {"r²SCAN": 0.26, "r²SCAN+rVV10": 0.12, "PBEsol": 0.11}, "mean_from_the_free_atom_eV": {"r²SCAN": -4.38, "r²SCAN+rVV10": -4.76, "PBEsol": -5.72, "HSE06": -4.43, "DD-PBE0": -4.48}, "r²SCAN_lowest_sites": {"cell 1": {"from_its_crystal_eV": 0.3, "charge_correction_in_that_eV": 0.17, "film's_bonds_changed": {"broken": {"Al–N": 5}, "made": {"Al–N": 5}}, "neighbours_Å": "N 1.85, N 1.99, N 2.31, N 2.39, Al 2.56, Al 2.72", "guest's_Bader_charge_e": 1.56, "cell's_moment_μB": 1.0, "guest's_Hirshfeld_moment_μB": 0.69, "highest_filled_level": {"over_the_film's_valence_edge_eV": 0.92, "share_on_the_guest": 0.56}, "lowest_empty_level": {"over_the_film's_valence_edge_eV": 2.13, "share_on_the_guest": 0.6}, "atoms_within_3.6_Å_of_the_guest_xyz": "N 0.17 1.14 -1.45; N -1.70 0.48 0.93; N 0.41 -0.99 2.05; N -1.22 -2.03 -0.36; Al 1.77 0.44 1.79; Al -2.59 -0.67 -0.25; Al 0.17 -2.54 0.95; Al -1.22 -0.22 2.64; Al 0.71 0.10 -2.97; Al -1.59 1.40 -2.31; N 1.11 -1.71 -2.57; Al 0.12 3.05 -1.36; Al -0.52 -2.57 -2.14; N -2.81 0.13 -1.91; Al 3.36 0.52 -0.26; N 1.74 -3.01 0.21"}, "cell 2": {"from_its_crystal_eV": 0.29, "charge_correction_in_that_eV": 0.14, "film's_bonds_changed": {"broken": {"Al–N": 7}, "made": {"Al–N": 6}}, "neighbours_Å": "N 1.96, N 1.98, N 2.12, N 2.16, N 2.38, N 2.84", "guest's_Bader_charge_e": 1.75, "cell's_moment_μB": 1.0, "guest's_Hirshfeld_moment_μB": 0.78, "highest_filled_level": {"over_the_film's_valence_edge_eV": 1.2, "share_on_the_guest": 0.7}, "lowest_empty_level": {"over_the_film's_valence_edge_eV": 2.47, "share_on_the_guest": 0.63}, "atoms_within_3.6_Å_of_the_guest_xyz": "N 1.02 -0.62 1.56; N -0.22 1.59 -1.16; N -1.86 -0.09 1.01; N -0.75 -1.44 -1.42; N 2.02 -0.31 -1.23; Al -2.42 -0.66 -0.86; Al 1.01 0.82 -2.32; Al 1.67 1.21 1.71; Al 1.13 -1.80 -1.76; Al -0.54 -0.90 2.57; N -0.03 2.12 1.88; Al -1.86 1.83 1.59; Al 1.20 2.79 -0.79; Al 1.98 -2.18 1.17; Al -1.96 2.30 -1.32; Al -0.62 -3.18 -0.68; N 1.17 -3.09 -0.36; N 2.56 2.19 0.43"}, "cell 3": {"from_its_crystal_eV": 0.19, "charge_correction_in_that_eV": 0.2, "film's_bonds_changed": {"broken": {"Al–N": 11}, "made": {"Al–N": 9}}, "neighbours_Å": "N 1.95, N 1.97, N 2.06, N 2.31, N 2.42, Al 2.58", "guest's_Bader_charge_e": 1.69, "cell's_moment_μB": 1.0, "guest's_Hirshfeld_moment_μB": 0.75, "highest_filled_level": {"over_the_film's_valence_edge_eV": 1.49, "share_on_the_guest": 0.65}, "atoms_within_3.6_Å_of_the_guest_xyz": "N 0.45 -1.87 0.29; N -1.50 -0.25 1.25; N -0.57 -0.23 -1.96; N 1.89 0.40 1.26; N -0.59 2.32 0.37; Al 1.42 2.14 0.24; Al 0.97 -1.31 -2.12; Al 2.18 -1.48 0.44; Al -1.57 1.47 1.82; Al -2.80 -0.70 -0.08; N 1.99 1.68 -1.45; Al -1.96 2.29 -0.87; Al -0.95 -2.99 0.04; Al 1.02 0.29 2.99; N 2.60 -1.29 -1.37; Al -1.45 -1.54 2.62; Al -1.40 -1.94 -2.45; N -3.24 0.96 -0.82; Al -0.49 1.15 -3.27"}}}, "+2": {"mean_from_its_crystal_eV": {"r²SCAN": 0.4, "r²SCAN+rVV10": 0.26, "PBEsol": 0.06}, "mean_from_the_free_atom_eV": {"r²SCAN": -4.24, "r²SCAN+rVV10": -4.62, "PBEsol": -5.77, "HSE06": -4.34, "DD-PBE0": -4.4}, "r²SCAN_lowest_sites": {"cell 1": {"from_its_crystal_eV": 0.78, "charge_correction_in_that_eV": 0.69, "film's_bonds_changed": {"broken": {"Al–N": 5}, "made": {"Al–N": 5}}, "neighbours_Å": "N 1.84, N 1.91, N 2.21, N 2.25, Al 2.66, Al 2.68", "guest's_Bader_charge_e": 1.8, "cell's_moment_μB": 0, "highest_filled_level": {"over_the_film's_valence_edge_eV": -0.29, "share_on_the_guest": 0.2}, "lowest_empty_level": {"over_the_film's_valence_edge_eV": 1.13, "share_on_the_guest": 0.59}, "atoms_within_3.6_Å_of_the_guest_xyz": "N 0.20 1.15 -1.42; N -1.58 0.58 0.90; N -1.09 -1.88 -0.39; N 0.49 -0.88 2.01; Al -2.54 -0.59 -0.27; Al 1.91 0.48 1.79; Al 0.25 -2.49 0.94; Al -1.15 -0.14 2.65; Al 0.77 0.16 -2.99; Al -1.55 1.47 -2.33; N 1.19 -1.65 -2.60; Al -0.43 -2.51 -2.18; N -2.76 0.20 -1.93; Al 0.18 3.10 -1.37; N 1.82 -2.93 0.18; Al 3.48 0.61 -0.31"}, "cell 2": {"from_its_crystal_eV": 0.37, "charge_correction_in_that_eV": 0.64, "film's_bonds_changed": {"broken": {"Al–N": 5}, "made": {"Al–N": 4}}, "neighbours_Å": "N 1.96, N 2.00, N 2.04, N 2.23, Al 2.82", "guest's_Bader_charge_e": 1.59, "cell's_moment_μB": 0, "highest_filled_level": {"over_the_film's_valence_edge_eV": 0.34, "share_on_the_guest": 0.39}, "lowest_empty_level": {"over_the_film's_valence_edge_eV": 2.0, "share_on_the_guest": 0.66}, "atoms_within_3.6_Å_of_the_guest_xyz": "N -1.16 -1.57 -0.17; N -1.14 1.47 -0.73; N 1.72 -0.89 0.63; N -0.15 1.34 1.77; Al -1.96 1.72 1.02; Al 0.78 0.22 -2.70; Al 0.90 2.89 0.65; Al -0.38 -3.09 0.49; Al -2.90 0.75 -1.08; Al 2.27 -2.17 -0.52; Al -1.62 -1.76 -2.10; Al 1.54 -1.72 2.26; Al 3.16 0.37 0.63; Al -2.83 -1.45 0.89; N -3.24 0.35 0.68; N 2.46 1.98 1.17; N -0.23 -1.29 -3.12; Al -0.50 2.79 -1.94; Al 1.66 1.32 2.77"}, "cell 3": {"from_its_crystal_eV": 0.05, "charge_correction_in_that_eV": 0.78, "film's_bonds_changed": {"broken": {"Al–N": 11}, "made": {"Al–N": 9}}, "neighbours_Å": "N 1.81, N 1.89, N 2.05, N 2.21, N 2.51, Al 2.71", "guest's_Bader_charge_e": 1.96, "cell's_moment_μB": 0, "lowest_empty_level": {"over_the_film's_valence_edge_eV": 1.51, "share_on_the_guest": 0.65}, "atoms_within_3.6_Å_of_the_guest_xyz": "N 0.43 -1.74 0.23; N -1.50 -0.14 1.14; N -0.57 -0.10 -1.97; N 1.81 0.53 1.14; N -0.58 2.43 0.28; Al 2.21 -1.37 0.35; Al 1.40 2.31 0.14; Al 0.97 -1.14 -2.25; Al -1.58 1.60 1.73; Al -2.83 -0.58 -0.19; Al -0.99 -2.90 -0.05; N 1.98 1.81 -1.53; Al 0.99 0.43 2.93; N 2.58 -1.15 -1.45; Al -1.96 2.42 -0.95; Al -1.48 -1.42 2.56; Al -1.40 -1.82 -2.53; N -3.24 1.09 -0.90; N -2.47 -2.32 -1.13"}}}, "+3": {"mean_from_its_crystal_eV": {"r²SCAN": 1.12, "r²SCAN+rVV10": 0.95, "PBEsol": 0.81}, "mean_from_the_free_atom_eV": {"r²SCAN": -3.52, "r²SCAN+rVV10": -3.92, "PBEsol": -5.01, "HSE06": -3.93, "DD-PBE0": -3.97}, "r²SCAN_lowest_sites": {"cell 1": {"from_its_crystal_eV": 1.16, "charge_correction_in_that_eV": 1.61, "film's_bonds_changed": {"broken": {"Al–N": 5}, "made": {"Al–N": 3}}, "neighbours_Å": "N 2.00, N 2.05, N 2.07, N 2.20, N 2.43, Al 2.51", "guest's_Bader_charge_e": 1.79, "cell's_moment_μB": 1.0, "guest's_Hirshfeld_moment_μB": 0.75, "highest_filled_level": {"over_the_film's_valence_edge_eV": 0.32, "share_on_the_guest": 0.64}, "lowest_empty_level": {"over_the_film's_valence_edge_eV": 1.55, "share_on_the_guest": 0.73}, "atoms_within_3.6_Å_of_the_guest_xyz": "N -1.56 0.29 1.21; N 1.55 0.18 1.33; N 0.45 -1.89 -0.70; N -0.37 1.63 -1.43; N 1.97 0.42 -1.35; Al 1.29 2.05 -0.66; Al 1.37 -1.14 -2.14; Al 3.02 -0.15 0.10; Al -3.05 -0.47 0.21; Al -1.58 2.13 1.63; Al -1.16 -2.64 -1.21; Al 1.09 -0.71 2.85; Al 1.01 -2.93 0.70; N -2.60 -1.49 -1.33; Al 0.00 1.13 -3.19; Al -1.74 -0.56 2.87; Al 2.47 1.78 1.81; N 1.31 3.11 1.10; N 1.00 -2.48 2.40"}, "cell 2": {"from_its_crystal_eV": 0.89, "charge_correction_in_that_eV": 1.53, "film's_bonds_changed": {"broken": {"Al–N": 3}, "made": {"Al–N": 2}}, "neighbours_Å": "N 1.95, N 2.08, N 2.18, N 2.35, N 2.48, Al 2.71, N 2.77", "guest's_Bader_charge_e": 1.77, "cell's_moment_μB": 1.0, "guest's_Hirshfeld_moment_μB": 0.75, "highest_filled_level": {"over_the_film's_valence_edge_eV": -0.1, "share_on_the_guest": 0.63}, "lowest_empty_level": {"over_the_film's_valence_edge_eV": 1.12, "share_on_the_guest": 0.66}, "atoms_within_3.6_Å_of_the_guest_xyz": "N -0.61 0.50 -1.78; N -1.57 0.74 1.16; N -1.13 -1.82 0.42; N 1.36 -1.60 -1.06; N 1.74 0.52 1.68; Al -0.09 -1.17 -2.42; Al 1.71 2.00 0.64; N 2.10 1.44 -1.09; Al -2.70 -0.72 0.42; Al 0.65 -2.79 0.19; Al 0.68 1.80 -2.25; Al 2.97 -0.30 -1.05; Al 1.95 -1.13 2.42; Al -0.79 -2.34 2.33; Al -1.42 0.49 3.06; N 1.02 -2.63 1.96; Al -2.31 1.23 -2.23; Al -2.67 2.18 0.64"}, "cell 3": {"from_its_crystal_eV": 1.31, "charge_correction_in_that_eV": 1.61, "film's_bonds_changed": {"broken": {"Al–N": 11}, "made": {"Al–N": 9}}, "neighbours_Å": "N 1.80, N 1.89, N 2.05, N 2.21, N 2.53, Al 2.70", "cell's_moment_μB": 1.0, "atoms_within_3.6_Å_of_the_guest_xyz": "N 0.43 -1.74 0.24; N -1.50 -0.13 1.15; N -0.58 -0.09 -1.97; N 1.82 0.53 1.13; N -0.58 2.44 0.29; Al 2.22 -1.37 0.34; Al 1.40 2.31 0.13; Al 0.97 -1.14 -2.25; Al -1.58 1.60 1.74; Al -2.84 -0.57 -0.19; Al -1.00 -2.89 -0.06; N 1.96 1.80 -1.55; Al 1.02 0.40 2.91; N 2.57 -1.16 -1.46; Al -1.97 2.43 -0.94; Al -1.49 -1.42 2.56; Al -1.42 -1.81 -2.53; N -3.25 1.10 -0.89; N -2.48 -2.31 -1.13; Al -0.50 1.28 -3.32"}}}, "+4": {"mean_from_its_crystal_eV": {"r²SCAN": 1.75, "r²SCAN+rVV10": 1.56, "PBEsol": 1.11}, "mean_from_the_free_atom_eV": {"r²SCAN": -2.9, "r²SCAN+rVV10": -3.31, "PBEsol": -4.71, "HSE06": -3.47, "DD-PBE0": -3.53}, "r²SCAN_lowest_sites": {"cell 1": {"from_its_crystal_eV": 1.72, "charge_correction_in_that_eV": 2.66, "film's_bonds_changed": {"broken": {"Al–N": 5}, "made": {"Al–N": 2}}, "neighbours_Å": "N 1.81, N 1.87, N 2.16, N 2.21, N 2.35, Al 2.64", "guest's_Bader_charge_e": 2.01, "cell's_moment_μB": 0, "lowest_empty_level": {"over_the_film's_valence_edge_eV": 0.88, "share_on_the_guest": 0.68}, "atoms_within_3.6_Å_of_the_guest_xyz": "N -1.50 -0.08 -1.01; N 0.87 -1.41 -0.86; N 1.39 1.36 -0.94; N 0.07 1.34 1.75; N 0.31 -1.51 1.78; Al 0.38 2.60 0.32; Al 1.29 0.03 2.38; Al 1.71 -0.34 -2.15; Al 1.86 -1.95 0.66; N 2.67 -0.37 1.14; Al -2.55 1.39 -0.77; Al -1.17 -2.53 1.20; Al -1.18 -0.64 -2.74; N -1.35 2.81 -0.32; Al 2.99 1.20 0.20; Al 0.09 -2.92 -1.57; Al -2.71 0.25 2.12"}, "cell 2": {"from_its_crystal_eV": 1.72, "charge_correction_in_that_eV": 2.62, "film's_bonds_changed": {"broken": {"Al–N": 4}, "made": {"Al–N": 3}}, "neighbours_Å": "N 1.87, N 1.92, N 2.09, N 2.23, N 2.39", "guest's_Bader_charge_e": 2.03, "cell's_moment_μB": 0, "lowest_empty_level": {"over_the_film's_valence_edge_eV": 0.67, "share_on_the_guest": 0.6}, "atoms_within_3.6_Å_of_the_guest_xyz": "N -0.44 0.12 -1.82; N -1.09 -1.10 1.13; N -1.07 1.70 0.55; N 1.87 -1.23 -0.02; N 1.71 1.48 0.78; Al -1.33 0.67 2.13; Al 2.67 0.45 -0.38; Al 0.42 2.74 0.17; Al -2.31 0.56 -1.68; Al 1.41 -2.70 -1.21; Al 1.69 0.97 2.69; Al 0.80 1.73 -2.74; Al -2.94 -1.65 0.49; N 2.45 0.97 -2.18; Al -0.57 -2.64 2.13; Al 2.24 -1.85 1.85; Al -0.25 -1.12 -3.25; N -3.47 -0.06 -0.31; N -0.03 0.97 3.37; N 0.29 3.16 -1.63"}, "cell 3": {"from_its_crystal_eV": 1.79, "charge_correction_in_that_eV": 2.45, "film's_bonds_changed": {"broken": {"Al–N": 7}, "made": {"Al–N": 7}}, "neighbours_Å": "N 1.80, N 1.90, N 1.95, N 1.98", "guest's_Bader_charge_e": 2.05, "cell's_moment_μB": 0, "atoms_within_3.6_Å_of_the_guest_xyz": "N -0.34 0.99 -1.46; N 1.88 0.02 0.24; N -0.03 -1.66 -1.03; N -1.26 0.17 1.52; Al -0.08 -0.53 -2.53; Al -2.73 -0.68 0.68; Al 2.31 -1.82 0.36; Al -1.76 -2.13 -1.07; Al 2.31 0.08 1.98; Al -1.84 1.93 1.89; Al 2.97 1.39 -0.43; N 1.11 -2.73 1.56; N -2.19 -2.48 0.69; N -3.05 -0.71 -1.30; Al -0.68 2.57 -2.30"}}}}, "doubts": ["Some of these results are doubtful; see the notes after them."], "notes_on_the_results": {"doubts": ["At charge 0, the cells' sites rank quite differently in PBEsol than in r²SCAN, so the mean there is probably too high, and its levels unsure.", "At charge +1 in cell 1, the charge may only just stay at the guest, as it didn't in the search's first look, which can have been at another site.", "At charge +3 in cell 3, in PBEsol, a hole lies in the film, or in a new bond between its anions.", "At charge +3 in cell 3, in r²SCAN, r²SCAN+rVV10, HSE06 and DD-PBE0, much of the spin lies in the film, away from the guest."]}, "run_times": ["the guest's starting places, by geometry alone, 3 runs: 4 to 5 s each on 4 vCPUs (AMD EPYC 9755).", "relaxations with a learned potential, and not DFT, 30 runs (109 atoms): 3 to 17 s each on one shared H100.", "relaxations at each charge, in r²SCAN at the searches' cutoff, in our DFT code, 3 runs (109 atoms): 138 to 176 s each on one H100.", "relaxations at each charge, in r²SCAN at the searches' cutoff, in our DFT code, 2 runs (109 atoms): 474 to 782 s each on 4 vCPUs (AMD EPYC 9755).", "single points in r²SCAN, then r²SCAN+rVV10, then PBEsol, with the search for lower states, in our DFT code, 18 runs (108 to 109 atoms): 38 to 297 s each on 8 vCPUs (AMD EPYC, AMD EPYC 9755).", "single points in HSE06, then DD-PBE0, with the search for lower states, in our DFT code, 3 runs (108 atoms): 12 to 17 s each on one H200.", "single points in HSE06, then DD-PBE0, with the search for lower states, in our DFT code, 15 runs (109 atoms): 13 to 49 s each on one H100.", "relaxations of the film with the guest taken out, in r²SCAN at the searches' cutoff, in our DFT code, 3 runs (108 atoms): 215 to 545 s each on 4 vCPUs (AMD EPYC 9755).", "single points in r²SCAN, with the search for lower states, in our DFT code, 3 runs (108 atoms): 165 to 188 s each on 8 vCPUs (AMD EPYC 9755).", "the free atom in r²SCAN, in our DFT code (1 atoms): 245 s on 8 vCPUs (AMD EPYC).", "the free atom in r²SCAN+rVV10, in our DFT code (1 atoms): 95 s on 8 vCPUs (AMD EPYC).", "the free atom in PBEsol, in our DFT code (1 atoms): 60 s on 8 vCPUs (AMD EPYC).", "the free atom in HSE06, in our DFT code (1 atoms): 80 s on 8 vCPUs (AMD EPYC).", "the free atom in DD-PBE0, in our DFT code (1 atoms): 108 s on 8 vCPUs (AMD EPYC).", "the guest's own crystal, relaxed in r²SCAN, in our DFT code (2 atoms): 14 s on 8 vCPUs (AMD EPYC).", "the guest's own crystal, relaxed in r²SCAN+rVV10, in our DFT code (2 atoms): 18 s on 8 vCPUs (AMD EPYC).", "the guest's own crystal, relaxed in PBEsol, in our DFT code (2 atoms): 10 s on 8 vCPUs (AMD EPYC)."]}